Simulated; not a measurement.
{"formula": "Sr2CaCu3O6", "space_group": "P4/mmm", "property": "band gap", "method": {"name": "HSE06, without phonons or spin–orbit coupling", "program": "dft", "known_error": "In our tests HSE06 left no gap in two magnets that are measured to have one of about 1 eV or more."}, "notes": ["The calculation keeps the crystal's symmetry, so it could miss a gap that needs orbitals or charges to order, or atoms to pair.", "The remaining notes are on the crystal's structure and ground state.", "Without a U, r²SCAN can turn an insulating oxide or halide with moments into a metal.", "r²SCAN can give a metal moments that are too large, or that the real one lacks, and can choose the wrong order."], "caution": "Some of these results are doubtful; see the notes after them.", "structure": {"cell": {"a": 3.746, "c": 11.631}, "sites": [["Sr", "2g", 0, 0, 0.2972], ["Ca", "1a", 0, 0, 0], ["Cu", "1d", 0.5, 0.5, 0.5], ["Cu", "2h", 0.5, 0.5, 0.1431], ["O", "2h", 0.5, 0.5, 0.3473], ["O", "4i", 0, 0.5, 0.1346]], "relaxed_in": "r²SCAN", "starting_structure": "a calculated one from the Alexandria database"}, "values": {"band_gap_eV": 0.0, "sizes_of_the_largest_moments_within_atomic_spheres_μB": {"Cu": 0.57}}, "ground_state": {"method": "r²SCAN", "program": "dft", "energy_above_hull_meV_per_atom": 62, "band_gap_eV": 0.0, "magnetic_order": "ferromagnetic", "kind_of_order_is_decided_in_this_method": false}, "notes_on_the_results": {"notes": ["Neither spin has a gap at the Fermi level in HSE06.", "HSE06's run for the gap ends with other moments than the ground state's: the net moment per formula unit goes from 0.22 to 1.49 μB and the moment on one Cu goes from 0.01 to 0.57 μB.", "The remaining notes are on the crystal's structure and ground state.", "The magnetic order is undecided, since a rougher run with opposed spins, which are slight within the atomic spheres, ended near or below parallel spins and wasn't followed up."]}, "run_times": {"this_property": ["HSE06 single point with band energies (12 atoms, 147 k-points, bands at 9 k-points, spin-polarised): 2.3 min on 16 vCPUs (AMD EPYC).", "PBEsol+U single point (12 atoms, 16 k-points, spin-polarised): 10 s on 4 vCPUs (AMD EPYC).", "HSE06 single point (12 atoms, 147 k-points, spin-polarised): 97 s on 16 vCPUs (AMD EPYC).", "Together these used 63 vCPU-minutes."]}}